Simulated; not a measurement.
{"formula": "BaGe3", "space_group": "I4/mmm", "property": "plasma frequency and Fermi velocity", "method": {"name": "r²SCAN", "program": "The DFT code and BoltzTraP2 26.3.1", "known_error": "In our tests on 28 metals, its plasma frequencies missed the measured ones by 13% in the median and were mostly too high, most of all in the magnets Fe and FeSn, at 1.7 and 2.6 times the measured."}, "notes": ["BoltzTraP2 interpolated the bands from 6902 irreducible k-points. The sums over the Fermi surface are at 300 K, without spin–orbit coupling. The plasma frequency is Drude's, unscreened. All electrons are taken to have one mean free path λ, which isn't calculated. Correlations that make electrons heavier are left out.", "The remaining notes are on the crystal's structure and ground state.", "A real form can lie above another if it is made at high pressure or temperature. DFT can also misrank two forms, as r²SCAN puts rutile above anatase, and hcp Co above bcc."], "caution": "The crystal's structure or ground state is in some doubt; see the notes after the results.", "structure": {"cell": {"a": 7.819, "c": 12.891}, "sites": [["Ba", "4d", 0, 0.5, 0.25], ["Ba", "4e", 0, 0, 0.1751], ["Ge", "8i", 0.3416, 0, 0], ["Ge", "16m", 0.181, 0.181, 0.4025]], "relaxed_in": "r²SCAN", "starting_structure": "a calculated one from the Materials Project"}, "values": {"plasma_frequency_eV": 4.5, "rms_fermi_velocity_1e5_m_per_s": 7.08, "resistivity_times_mean_free_path_1e-16_ohm_m2": 19.1, "lowest_plasma_frequency_eV": 2.01, "highest_plasma_frequency_eV": 5.33, "resistivity_times_mean_free_path_along_best_axis_1e-16_ohm_m2": 14.3, "resistivity_times_mean_free_path_along_worst_axis_1e-16_ohm_m2": 59.2}, "ground_state": {"method": "r²SCAN", "program": "dft", "energy_above_hull_meV_per_atom": 142, "magnetic_order": "none"}, "notes_on_the_results": {"notes": ["The plasma frequency is 5.33 eV in the ab plane and 2.01 along c, with a root mean square of 4.50. On their own k-mesh, these sums have 0.38 states per eV and atom at the Fermi level.", "The resistivity times λ is 14.3 × 10⁻¹⁶ Ω m² in the ab plane and 59.2 along c, with a harmonic mean of 19.1.", "The remaining notes are on the crystal's structure and ground state.", "Another structure of this formula, one from the Materials Project in space group P6_3/mmc, lies 59 meV per atom below the crystal."]}, "run_times": {"this_property": ["r²SCAN single point with band energies, 17 runs (16 atoms, 5×5×5 k-mesh): from 11 s (bands at 27 k-points) to 3.6 min (bands at 1,726 k-points) on 16 vCPUs (AMD EPYC), summing to 20 min.", "BoltzTraP2, band interpolation and Boltzmann transport, 6 runs (16 atoms, 6 bands): from 6 s (27 irreducible k-points) to 55 s (2,601 irreducible k-points) on 4 vCPUs (AMD EPYC), summing to 93 s.", "BoltzTraP2, band interpolation and Boltzmann transport (16 atoms, 6 bands, 6,902 irreducible k-points): 3.5 min on 32 vCPUs (Intel Xeon).", "Together these used 7.4 vCPU-hours."]}}